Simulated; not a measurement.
{"film": "amorphous In–Ga–Zn oxide (In:Ga:Zn = 4:2:3)", "defect": "one N in place of an O", "series": "N atoms in place of O in amorphous In–Ga–Zn oxide (In:Ga:Zn = 4:2:3), from site to site", "method": "Plane-wave PAW DFT in our DFT code, at the one k-point (¼, ¼, ¼) and at the film's own fixed lattice. r²SCAN found the structures, with the middle of a smooth cutoff at 330 eV in the searches and then at 540 eV. HSE06, DD-PBE0 and HISS are single points at those structures, at 510 eV. DD-PBE0 has 1/ε∞ = 0.267 of exact exchange, by the film's calculated ε∞, and HISS is a double range-separated hybrid. An even number of electrons was relaxed without spin, and then tested for a lower magnetic state in r²SCAN, but not in the hybrids. \"HSE06, relaxed\" is no single point, but has each structure converged again in HSE06. At each charge DFT relaxed starting structures about the site. Where a first round of those gave a form of the wanted sort, with an even number of electrons, a learned potential proposed more. The lowest form of that sort was taken, which needn't be the lowest in the cell. Where hops were searched, it then settled, step by step, into any lower minimum that it reaches with its charge kept, either over less than 0.2 eV or, if that minimum is no hop away, by a way no higher than its lowest hop. The film wasn't annealed about it. At −1 it's the ion N³⁻ at the chosen O's site, or within 2.5 Å of it. At 0 that N has one hole, and at +1 it's bonded to a neighbouring O, wherever the two then lie. A lone N with two holes, or one that is bonded to several O, wasn't searched. A single hole counts as trapped if two atoms have at least 0.45 of its spin in r²SCAN, by Hirshfeld's moments. r²SCAN tends to spread a hole, and to distort the film too little about it. It may find none where a hybrid would, and the hybrids' single points may bind one too weakly. That, or a missed form, would make the correlation energy U too low. A formation energy has the Fermi level at the same method's conduction edge, counts N from ½N₂ and O from ½O₂ at rest, and has Kumagai and Oba's correction for a charge's images. A level (q/q′) is the Fermi level at which those charges' lowest forms tie. Unless they say otherwise, levels are counted from the same method's conduction edge in the perfect cell, with its atoms at rest, so a positive one is in the band. The valence edge is that cell's highest filled level, and a level under it means that the holes would rather be in the band. Two charges' forms may lie at different places, and what is calculated from both then includes the energy of that move. The edges are from a 2×2×2 mesh through Γ. Electrons that spread over more than a quarter of the atoms are the band's, and give no value. Atoms' charges and spins, lengths and harmonic wavenumbers are r²SCAN's, the last with all but the defect's own atoms held. A free energy adds the ideal gases, those atoms' modes and an O₂'s spin states, less the chosen O's three modes for each O of the film that those atoms include or replace, and no other change in the film's vibrations or edges. To see whether the glass itself had relaxed, each of r²SCAN's forms was undone and relaxed, which can miss a gain. A form one hop away wasn't, and may include one. It's the end of a hop that was recorded, and others may end lower. In, Ga and Zn count as bonded to O, F or N within 2.65, 2.35 and 2.5 Å, and to Cl within 0.35 more. Two anions are bonded within 2.1 Å, or 2.3 with Cl. A metal's count of O leaves out an added O₂. Its bond to O is broken or made if it passes that length by 0.15 Å on both sides. Coordinates are in Å from the middle of the defect's anions, or from the O that has most of a lone hole, as are a form's distances to the chosen site and to other forms. The film's change leaves out any atom that is added or taken out, with its bonds.", "film's_making": "The film is modelled by 6 cubic, periodic and stoichiometric cells of 168 atoms, with no surface and no hydrogen of their own. A learned potential cooled each from a melt, at 10 K/ps from 1,900 to 700 K, at no pressure. 2 more of this film's cells were dropped for beginning to crystallise. r²SCAN relaxed the cells to zero pressure, though a cube keeps a shear stress of about 1 GPa, and aged them: it put a vacancy (neutral, and +2) or a proton at each O, or a hydride beside each metal atom, relaxed, undid that and relaxed again, and kept any form that was over 0.04 eV lower with no O–O or metal–metal bond. A wider search can still find lower ones. A sputtered or ALD film isn't made so, and its structure may differ.", "known_errors": "At 30 sites of ten such defects in three compositions, r²SCAN's search was repeated with up to twice the starts and other random shakes. Of their 55 forms, 51 kept their energy within 0.05 eV. The other four differed by 0.3 to 0.5 eV (20 to 35% of r²SCAN's mean gap), two each way, so a search can miss a lower form. In cells four times as large, relaxed again in r²SCAN at the lower cutoff and with no new search, 55 formation energies moved by 0.13 eV, and 39 levels by 0.12 (root mean squares; both about 9% of that gap). Those of charged added O, of two holes and of two trapped electrons moved by up to 0.5. At the same structures, 16 r²SCAN levels differed in VASP by 0.04 eV, and 47 formation energies by 0.08 (root mean squares; 3 and 6% of that gap). From each method's conduction edge, 27 two-electron levels of added O, and of N, F or Cl in an O's place, lay on average 0.60 eV higher in r²SCAN than in the RPA with G₀W₀'s edge, and 0.42 higher in HSE06 (20 and 14% of G₀W₀'s gap). DD-PBE0's and HISS's differed from the RPA's by 2 and 4% of it (root mean squares).", "lab_check": "No energy or level of this defect in an amorphous film was compared with a measurement, so those and their trends with composition are unchecked. In crystals, the enthalpies of making Zn₃N₂, GaN and InN from their metals' oxides and N₂, with O₂ given off, were compared with measured ones, at 298 K and with r²SCAN's harmonic modes. HSE06's were 8% too low (0.39 eV for each N; a root mean square), which misses our bar of 0.2 eV, DD-PBE0's 8%, r²SCAN's 6% and HISS's 3%. HSE06's changes between metals were off by 22% of the measured changes, within our bar of 50%. In crystalline ZnO, the (0/−1) level's depth under the conduction edge was compared with a measured optical threshold. HSE06's was 45% too shallow (0.95 eV), which misses our bar of 0.3 eV, r²SCAN's 72%, DD-PBE0's 30% and HISS's 27%, though a threshold can overstate a level's depth. There HSE06 puts most of the neutral form's hole on N, as is observed. The level's change between oxides is unchecked. HSE06's gap of amorphous InGaZnO₄ is 21% under measured ones, and DD-PBE0's and HISS's are 8 to 9% over.", "cell": {"atoms": "In32 Ga16 Zn24 O96", "side_Å": 12.83, "film's_density_g/cm³": 6.04}, "site": "cell 1, site 121 (In2Ga2), an O that was chosen at random, apart from its cell's others", "that_O_in_the_perfect_film": {"its_metals_(and_how_many_O_each_has)": "Ga at 1.89 Å (4 O), Ga at 1.92 Å (5 O), In at 2.29 Å (5 O), In at 2.30 Å (6 O)", "Bader_charge_e": -1.32, "electron's_potential_energy_over_the_mean_at_O_eV": -0.45, "atoms_within_3.5_Å_of_it_xyz": "O 0.00 0.00 0.00; Ga -1.42 0.85 -0.91; Ga 1.60 1.05 0.07; In 0.07 -1.48 1.75; In 0.10 -1.63 -1.62; O 1.80 -0.23 1.77; O -0.73 0.21 -2.49; O -1.67 -0.47 2.34; O 1.25 2.25 -1.43; O -0.09 -2.97 0.27; O -1.61 2.62 -0.44; O -3.07 0.03 -0.62; O 2.07 -2.25 -1.10; O 3.23 0.43 -0.68; O 1.89 2.40 1.36"}, "cell's_gap_eV": {"r²SCAN": 1.17, "HSE06": 2.24, "DD-PBE0": 3.1, "HISS": 3.19, "HSE06, relaxed": 2.29}, "calculated_static_permittivity_in_the_correction": 13.1, "charges": [{"charge": "+1", "starting_structures": "33", "it_is": "N bonded to an O", "bonds": ["O–N at 1.539 Å"], "its_anions": [{"atom": "O", "its_metals_(and_how_many_O_each_has)": "Zn at 1.90 Å (4 O), Ga at 2.35 Å (4 O), In at 2.45 Å (5 O)", "Bader_charge_e": -0.85}, {"atom": "N", "its_metals_(and_how_many_O_each_has)": "Ga at 1.88 Å (4 O), Ga at 1.95 Å (4 O), In at 2.14 Å (5 O)", "Bader_charge_e": -0.99}], "from_the_chosen_site_Å": 1.46, "film's_change": {"furthest_move": "Ga by 0.89 Å", "move_over_0.5_Å": "1 Ga, 2 O and 1 Zn", "bonds_broken": "1 Zn–O", "bonds_made": "1 In–O, 1 Ga–O and 1 Zn–O"}, "atoms_within_3.5_Å_xyz": "O -0.31 0.15 -0.69; N 0.31 -0.15 0.69; Ga -1.32 0.44 1.41; In 0.37 -2.13 -0.11; Zn 0.71 1.39 -1.68; Ga 1.88 0.85 1.26; O 1.80 2.18 -0.16; O -1.41 2.27 1.25; O -2.92 -0.28 0.83; O -1.75 -2.67 -0.19; O 2.43 -1.03 -1.90; O -1.40 -0.53 3.16", "its_own_atoms'_wavenumbers_cm⁻¹": [798, 664, 621, 450, 285, 162], "highest_filled_Kohn–Sham_level,_where_it's_over_the_valence_edge_and_lies_at_the_defect,_from_the_conduction_edge_eV": {"HSE06, relaxed": -2.13}, "formation_energy_eV": {"r²SCAN": 4.83, "HSE06": 5.0, "DD-PBE0": 5.4, "HISS": 5.74, "HSE06, relaxed": 5.0}, "of_which_the_images'_correction_in_r²SCAN_eV": 0.11, "to_add_for_a_free_energy_eV": {"against": "1 bar of N₂ and 0.2 bar of O₂"}}, {"charge": "0", "starting_structures": "8, of which 2 shared their charge with a band, or had no bond to hold it and 1 trapped their charge on other atoms", "its_anions": [{"atom": "N", "its_metals_(and_how_many_O_each_has)": "Ga at 1.90 Å (3 O), Ga at 1.91 Å (3 O), In at 2.23 Å (5 O), In at 2.40 Å (4 O)", "Bader_charge_e": -1.32, "spin": 0.51}], "atoms_with_at_least_0.1_of_the_hole's_spin": [{"atom": "N", "its_metals_(and_how_many_O_each_has)": "Ga at 1.90 Å (3 O), Ga at 1.91 Å (3 O), In at 2.23 Å (5 O), In at 2.40 Å (4 O)", "Bader_charge_e": -1.32, "spin": 0.51, "is_the_defect's_own_atom": true}, {"atom": "O", "its_metals_(and_how_many_O_each_has)": "Ga at 1.87 Å (3 O), Zn at 1.91 Å (4 O), In at 2.28 Å (5 O)", "Bader_charge_e": -1.14, "spin": 0.3, "from_the_first_Å": 2.46, "is_the_defect's_own_atom": false}], "from_the_chosen_site_Å": 0.14, "film's_change": {"furthest_move": "Ga by 0.21 Å"}, "atoms_within_3.5_Å_xyz": "N 0.00 0.00 0.00; Ga -1.55 0.86 -0.69; Ga 1.51 1.17 -0.01; In 0.05 -1.67 -1.47; In -0.04 -1.55 1.84; O -0.81 0.28 -2.30; O 1.66 -0.34 1.96; O -1.73 -0.45 2.42; O 1.25 2.40 -1.45; O -0.16 -3.05 0.37; O -1.71 2.66 -0.31; O -3.20 0.05 -0.48; O 3.16 0.46 -0.60; O 2.05 -2.35 -1.04; O 1.81 2.35 1.42; O -2.07 -2.34 -1.53; Zn 0.32 1.60 -3.09", "formation_energy_eV": {"r²SCAN": 4.36, "HSE06": 4.47, "DD-PBE0": 4.49, "HISS": 4.65, "HSE06, relaxed": 4.45}}, {"charge": "−1", "starting_structures": "34", "it_is": "a nitride ion", "its_anions": [{"atom": "N", "its_metals_(and_how_many_O_each_has)": "Ga at 1.88 Å (3 O), Ga at 1.91 Å (3 O), In at 2.12 Å (4 O), In at 2.35 Å (4 O)", "Bader_charge_e": -1.58}], "from_the_chosen_site_Å": 0.36, "film's_change": {"furthest_move": "O by 1.38 Å", "move_over_0.5_Å": "1 O", "bonds_broken": "2 In–O", "bonds_made": "1 In–O and 1 Zn–O"}, "atoms_within_3.5_Å_xyz": "N 0.00 0.00 0.00; Ga -1.50 1.02 -0.51; Ga 1.47 1.21 0.15; In 0.17 -1.71 -1.23; In -0.02 -1.35 1.93; O 1.72 -0.23 2.14; O -0.09 -3.01 0.56; O -1.43 1.56 -2.26; O 1.33 2.52 -1.27; O -1.71 -0.32 2.61; O -3.16 0.17 -0.29; O -1.64 2.73 0.19; O 3.16 0.53 -0.40; O -2.01 -2.23 -1.33; O 2.19 -2.38 -0.89; O 1.75 2.43 1.59", "its_own_atoms'_wavenumbers_cm⁻¹": [671, 637, 428], "highest_filled_Kohn–Sham_level,_where_it's_over_the_valence_edge_and_lies_at_the_defect,_from_the_conduction_edge_eV": {"HSE06": -2.04, "DD-PBE0": -2.88, "HISS": -2.88, "HSE06, relaxed": -2.08}, "formation_energy_eV": {"r²SCAN": 3.75, "HSE06": 3.56, "DD-PBE0": 3.21, "HISS": 3.35, "HSE06, relaxed": 3.52}, "of_which_the_images'_correction_in_r²SCAN_eV": 0.1, "to_add_for_a_free_energy_eV": {"against": "1 bar of N₂ and 0.2 bar of O₂", "100 °C": -0.05}}], "between_the_charges'_forms_in_r²SCAN_Å": {"+1 and 0": 1.4, "+1 and −1": 1.2, "0 and −1": 0.2}, "levels_from_the_conduction_edge_eV": {"(+1/−1)": {"r²SCAN": -0.54, "HSE06": -0.72, "DD-PBE0": -1.1, "HISS": -1.19, "HSE06, relaxed": -0.74}, "(+1/0)": {"r²SCAN": -0.48, "HSE06": -0.53, "DD-PBE0": -0.91, "HISS": -1.09, "HSE06, relaxed": -0.54}, "(0/−1)": {"r²SCAN": -0.6, "HSE06": -0.91, "DD-PBE0": -1.28, "HISS": -1.3, "HSE06, relaxed": -0.94}}, "those_levels_over_the_valence_edge_eV": {"(+1/−1)": {"r²SCAN": 0.63, "HSE06": 1.52, "DD-PBE0": 2.0, "HISS": 2.0, "HSE06, relaxed": 1.56}, "(+1/0)": {"r²SCAN": 0.69, "HSE06": 1.71, "DD-PBE0": 2.19, "HISS": 2.1, "HSE06, relaxed": 1.75}, "(0/−1)": {"r²SCAN": 0.57, "HSE06": 1.33, "DD-PBE0": 1.82, "HISS": 1.89, "HSE06, relaxed": 1.36}}, "correlation_energy_U,_the_second_electron's_level_less_the_first's_eV": {"r²SCAN": -0.12, "HSE06": -0.38, "DD-PBE0": -0.37, "HISS": -0.21, "HSE06, relaxed": -0.39}, "stablest_of_these_charges_at_the_conduction_edge,_before_any_hop": {"r²SCAN": "−1", "HSE06": "−1", "DD-PBE0": "−1", "HISS": "−1", "HSE06, relaxed": "−1"}, "those_methods_agree_on_it": true, "formation_energy_of_this_site's_bare_vacancy,_before_any_settling_elsewhere,_by_charge_eV": {"+2": {"r²SCAN": 2.95, "HSE06": 3.06, "DD-PBE0": 3.81, "HISS": 4.0, "HSE06, relaxed": 3.11}, "0": {"r²SCAN": 4.1, "HSE06": 3.98, "DD-PBE0": 4.05, "HISS": 4.59, "HSE06, relaxed": 3.97}}, "energy_of_filling_it_from_½N₂,_with_electrons_at_the_conduction_edge_eV": {"from charge 0 to −1": {"r²SCAN": -0.35, "HSE06": -0.42, "DD-PBE0": -0.84, "HISS": -1.24, "HSE06, relaxed": -0.45}, "from charge +2 to −1": {"r²SCAN": 0.8, "HSE06": 0.5, "DD-PBE0": -0.59, "HISS": -0.65, "HSE06, relaxed": 0.41}}, "repeats": [{"method": "r²SCAN in VASP 6.6.1, with its usual PAW potentials (In_d, Ga_d, Zn, O and N), at 600 eV and at the same k-point and structures. Where a filled level lies within 0.5 eV of the conduction edge, the lower of a singlet and a triplet is taken. A charged cell's PBEsol start warns of BRMIX, as it begins from neutral atoms. The gases, the alignment, the gap and the edge are VASP's own, the last two from a run at Γ alone.", "cell's_gap_eV": 1.13, "formation_energy_by_charge_eV": {"+1": 4.78, "−1": 3.71}, "level_(+1/−1)_from_the_conduction_edge_eV": -0.53}], "note_on_the_runs": "A run of rough relaxations has up to four, with the time of all and the steps of the longest.", "run_times": ["rough r²SCAN relaxations of a search, in our DFT code, 42 runs (168 atoms): 83 to 5,439 s each on 4 vCPUs (AMD EPYC, Intel Xeon).", "relaxations with a learned potential, and not DFT, 2 runs (168 atoms): 5 to 7 s each on one shared H100.", "r²SCAN relaxation and single point, in our DFT code, 3 runs (168 atoms): 233 to 332 s each on 8 vCPUs (AMD EPYC, Intel Xeon).", "single points in HSE06, DD-PBE0, HISS, with the search for lower states, in our DFT code, 3 runs (168 atoms): 44 to 116 s each on one H100.", "HSE06 relaxation and single point, in our DFT code, 3 runs (168 atoms): 22 to 49 s each on one H100.", "r²SCAN force constants by finite differences, in our DFT code, 3 runs (168 atoms): 254 to 551 s each on 8 vCPUs (AMD EPYC, Intel Xeon).", "the molecule N₂ in each method, with its modes, in our DFT code (2 atoms): 489 s on 8 vCPUs (Intel Xeon).", "the molecule O₂ in each method, in our DFT code (2 atoms): 291 s on 8 vCPUs (AMD EPYC).", "rough r²SCAN relaxations of a search, in our DFT code (168 atoms): 52 s on 8 vCPUs (AMD EPYC).", "r²SCAN relaxation and single point, in our DFT code (168 atoms): 16 s on one H200.", "single points in HSE06, DD-PBE0, HISS, with the search for lower states, in our DFT code (168 atoms): 43 s on one H200.", "HSE06 relaxation and single point, in our DFT code (168 atoms): 34 s on one H200.", "single points in r²SCAN, HSE06, DD-PBE0, HISS, with the search for lower states, in our DFT code (168 atoms): 123 s on one H200.", "single points in HSE06, with the search for lower states, in our DFT code (168 atoms): 40 s on one H200."]}